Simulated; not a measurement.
{"formula": "Ca2Ag3Sn2", "space_group": "C2/m", "property": "relaxed structure and formation energy", "method": {"name": "r²SCAN", "program": "dft", "known_error": "On alloys and other crystals with few anions or none in our tests, it missed measured formation enthalpies by 0.05 eV per atom and volumes by 1.5% on average. Its competing phases and elements may have used any of our builds. Put on one zero, their energies agreed within 0.13 meV per atom in nine of ten, but about one magnetic run in fifty ended in another state."}, "notes": ["A learned potential took the relaxation's first steps, and DFT finished it. No distortion of lower symmetry was looked for, except any that an order of spins or orbitals brings, so the crystal may be unstable against one.", "The values with spin–orbit coupling rest on a further run, with no atom moved. All the others leave it out.", "The hull is built from a list of measured and predicted phases of these elements, in the same method. Most of those were relaxed by a learned potential and then loosely by DFT, which in a few left the potential's cell as it was.", "In our tests the cohesive energies of 22 transition metals missed by 0.4 eV per atom on average, and a compound carries its elements' errors in proportion.", "The states at the Fermi level are averaged over about 0.1 eV.", "A label such as Ag1 counts that element's sites, in the structure's order.", "The formation energy is relative to fcc Ca, fcc Ag and grey Sn.", "Our list of phases has no other structure of this formula, so none was compared.", "r²SCAN puts grey tin, the reference for Sn, about 0.1 eV per atom too far below white tin, the metal (against the real difference in Mehl et al., arXiv:2010.07168). So a metal's formation energy can be about 0.1 eV too high for each Sn atom, as our fit to measured intermetallics also finds, with a wide scatter. That changes its energy above the hull only where elemental Sn is a competing phase."], "structure": {"cell": {"a": 11.168, "b": 4.622, "c": 7.122, "beta": 113.96}, "sites": [["Ca", "4i", 0.3549, 0, 0.2486], ["Ag", "2a", 0, 0, 0], ["Ag", "4i", 0.0992, 0, 0.4294], ["Sn", "4i", 0.3576, 0, 0.7776]], "relaxed_in": "r²SCAN", "before_relaxation": {"source": "a calculated one from the Alexandria database", "space_group": "C2/m", "cell": {"a": 11.144, "b": 4.662, "c": 7.182, "beta": 113.36}, "sites": [["Ca", "4i", 0.3556, 0, 0.2472], ["Ag", "2a", 0, 0, 0], ["Ag", "4i", 0.1015, 0, 0.4304], ["Sn", "4i", 0.3562, 0, 0.7782]]}}, "values": {"formation_energy_eV_per_atom": -0.401, "energy_above_hull_meV_per_atom": 84, "cohesive_energy_eV_per_atom": 3.16, "band_gap_eV": 0.0, "states_at_fermi_level_per_eV_per_atom": 0.25, "unenhanced_sommerfeld_coefficient_mJ_per_K2_per_mol_of_atoms": 0.58, "density_g_per_cm3": 6.34, "volume_Å3_per_atom": 24.0, "magnetic_order": "none", "formation_energy_with_spin_orbit_eV_per_atom": -0.401, "band_gap_with_spin_orbit_eV": 0.0, "states_at_fermi_level_with_spin_orbit_per_eV_per_atom": 0.25, "dimensions_of_bonding": 3, "is_polar": false, "nearest_neighbours_Å": {"Ag–Ag": 2.78, "Ag–Sn": 2.89, "Ca–Ag": 3.15}, "neighbours": {"Ca": "8 Ag at 3.15 to 3.66 Å, 5 Sn at 3.26 to 3.76 Å and 3 Ca (1 at 3.73 and 2 at 4.08 Å)", "Ag1": "2 Ag at 2.80 Å, 4 Sn at 2.89 Å and 6 Ca (2 at 3.63 and 4 at 3.66 Å)", "Ag2": "2 Ag at 2.78 and 2.80 Å, 3 Sn (2 at 2.89 and 1 at 2.94 Å) and 5 Ca (2 at 3.15, 2 at 3.40 and 1 at 3.58 Å)", "Sn": "5 Ag (4 at 2.89 and 1 at 2.94 Å), 4 Ca (2 at 3.26, 1 at 3.29 and 1 at 3.37 Å) and 1 Sn at 3.46 Å [1 more Ca at 3.76 Å]"}, "lowest_mixture_of_other_formulas": [{"formula": "CaAgSn", "space_group": "Imm2", "share_of_atoms": 0.857, "formation_energy_eV_per_atom": -0.566, "structure_is_by_analogy": true}, {"formula": "Ag", "share_of_atoms": 0.143}], "energy_above_that_mixture_meV_per_atom": 84}, "notes_on_the_results": {"notes": ["No lower state came from starting with parallel spins."]}, "run_times": {"relaxation_and_ground_state": ["The learned potential PET-MAD, first guess at the structure, which DFT may not use (7 atoms): 14 s on 4 vCPUs (AMD EPYC).", "r²SCAN single point, 4 runs (7 atoms): from 11 s (200 k-points, light settings) to 19 s (200 k-points, spin-polarised, light settings) on 4 vCPUs (AMD EPYC), summing to 62 s.", "r²SCAN single point (7 atoms, 525 k-points): 9 s on 16 vCPUs (AMD EPYC).", "r²SCAN relaxation (7 atoms, 240 k-points, 5 steps): 11 s on 16 vCPUs (AMD EPYC).", "r²SCAN single point with band energies (7 atoms, 288 k-points, bands at 386 k-points): 13 s on 16 vCPUs (AMD EPYC).", "r²SCAN single point with density of states (7 atoms, 108 k-points, 864-point k-mesh for the density of states): 8 s on 16 vCPUs (AMD EPYC).", "r²SCAN+SOC single point with density of states (7 atoms, 108 k-points, 864-point k-mesh for the density of states): 29 s on 16 vCPUs (AMD EPYC).", "Together these used 24 vCPU-minutes."]}}